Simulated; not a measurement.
{"material": "amorphous SrO on monolayer MoSe₂", "family": "amorphous insulators on monolayer channels", "design": {"channel": "MoSe2", "host": "Sr", "guest": null, "share": 0.4, "nitrogen": 0}, "what": "one periodic stack of partly crystallised SrO and monolayer MoSe₂, with two interfaces", "formula": "Mo12Sr60H8O64Se24", "method": "A stack is periodic, with one perfect trigonal prismatic sheet of 12 formula units between the two faces of a film of the insulator. The film was melted and quenched alone by the learned potential PET-MAD, with every mass set to 25 u, and four hydrogens on each face, which extra anions balance (two H₂O in an oxide). Restraints kept it within 21 Å, the anions apart, and each hydrogen on an anion near its face. That potential, with D3's dispersion, laid the sheet on the film and set the stack's height. Then r²SCAN+rVV10 relaxed its atoms for up to about eight steps at Γ, and r²SCAN at one other k-point lined up the sheet and the film's middle by the potentials at their atoms. The insulator's edges are medians over 6 cells of the glass alone, which PET-MAD quenched and r²SCAN relaxed. They are from PBE0 with 1/ε∞ of exact exchange, in one snapshot of PET-MAD's zero-point and 300 K vibrations. The sheet is cut from the 2H crystal, as r²SCAN+rVV10 relaxes that. Its edges are the free sheet's in HSE06, each moved as spin–orbit coupling moves r²SCAN's. The code is our DFT code, but for the crystal, the spin–orbit shifts and the glass's ε∞, which are VASP's.", "check_against_measurements": {"summary": "This method failed its check, against 20 barriers for holes by photoemission on MoS₂ and WS₂ of one or more layers. A change of insulator was 1.31 eV off (root mean square), where 0.5 was allowed and predicting no change gives 1.28. The values were 1.0 eV off, and the worst, one each of TiO₂ and ZnO, 2.5 eV. Three changes of channel on silica were 0.95 eV off, against 0.57. Six conduction edges by internal photoemission were from 0.4 eV too low to 1.4 eV too high. These figures are from before hydrogen was tethered to the anions in the melt. The channel's gap, which the barrier for electrons subtracts, is unchecked, as are the density, the permittivity and the bonds.", "properties": {}}, "caveats": ["The barriers rest on the dipoles of the film's faces, which the potential and the assumed amount of hydrogen set, and the standard errors leave that out. The potential feels no long-range field, and nothing keeps a film unpolarised. So a stack's barriers are for the film's middle, between faces whose own can differ by 2 eV. An insulator that is grown on a sheet may meet it quite differently, and its screening of the sheet's gap isn't included.", "A stack has a gap if r²SCAN gives it over 0.3 eV at its one k-point. The others are averaged in, and the mean is unsound if they are the majority.", "By our own rule, a cell is partly crystallised if its cations' strongest Bragg peak is over half a perfect crystal's. Glassy ones have 0.15 to 0.4 of it, and some lie between.", "The hybrid's gaps of these glasses can miss those of real films by about 2 eV either way. Silica's is 9.9 eV against a measured 8.9 (Afanas'ev and Stesmans, 2000).", "The quick quench leaves defects in some films, such as molecules of water, or silicon with under four anions."], "caution": "Some of these results are doubtful; see the notes after them.", "this_stack": {"electron_barrier_ev": 2.178, "hole_barrier_ev": 0.148, "r2scan_gap_at_one_k_point_ev": 0.593}, "mean_of_all_stacks": {"electron_barrier_ev": 2.133, "hole_barrier_ev": 0.194, "percent_with_a_gap": 53.333}, "partly_crystallised": true, "strongest_bragg_peak_of_the_cations": 0.983, "closest_pair_across_without_hydrogen": {"atoms": "Se–O", "angstrom": 2.39}, "hydrogens_on_no_anion": 0, "oxygens_with_two_or_more_hydrogens": 0, "quench_ps": 15.0, "structure_from_learned_potential": {"lattice_angstrom": [[11.46, 0.0, 0.0], [-5.73, 9.924, 0.0], [0.0, 0.0, 28.211]], "sites_fractional": [["Mo", 0.1666, 0.6729, 0.0647], ["Se", 0.8357, 0.3384, 0.0049], ["Se", 0.8322, 0.3367, 0.1215], ["Mo", 0.3322, 0.0056, 0.0625], ["Se", 0.0018, 0.6728, 0.005], ["Se", 0.9992, 0.6718, 0.1226], ["Mo", 0.1679, 0.1708, 0.0633], ["Se", 0.8349, 0.8402, 0.0048], ["Se", 0.8343, 0.8393, 0.1226], ["Mo", 0.3357, 0.5058, 0.0641], ["Se", 0.0024, 0.1733, 0.0059], ["Se", 0.0018, 0.1711, 0.1228], ["Mo", 0.5008, 0.838, 0.0633], ["Se", 0.1677, 0.5071, 0.0071], ["Se", 0.1683, 0.5059, 0.1231], ["Mo", 0.5004, 0.3387, 0.0619], ["Se", 0.166, 0.0049, 0.0038], ["Se", 0.1684, 0.0054, 0.1222], ["Mo", 0.6677, 0.6745, 0.063], ["Se", 0.3332, 0.3399, 0.0041], ["Se", 0.3348, 0.3363, 0.1213], ["Mo", 0.8352, 0.0058, 0.064], ["Se", 0.4999, 0.6715, 0.0041], ["Se", 0.5024, 0.6744, 0.1221], ["Mo", 0.6673, 0.1716, 0.0625], ["Se", 0.3331, 0.8369, 0.005], ["Se", 0.3354, 0.8414, 0.1217], ["Mo", 0.8357, 0.5056, 0.063], ["Se", 0.5004, 0.1712, 0.0036], ["Se", 0.5001, 0.172, 0.1199], ["Mo", 0.0016, 0.8397, 0.0637], ["Se", 0.6692, 0.5077, 0.0041], ["Se", 0.6681, 0.507, 0.12], ["Mo", 0.001, 0.338, 0.0645], ["Se", 0.6675, 0.0035, 0.0052], ["Se", 0.6671, 0.0065, 0.1219], ["Sr", 0.6567, 0.6467, 0.6563], ["O", 0.3968, 0.5757, 0.6367], ["Sr", 0.2116, 0.4275, 0.4487], ["O", 0.9519, 0.0275, 0.7382], ["O", 0.4322, 0.8703, 0.7043], ["O", 0.8383, 0.1302, 0.5335], ["Sr", 0.2519, 0.3796, 0.8269], ["O", 0.5423, 0.0935, 0.6017], ["O", 0.7648, 0.2076, 0.7028], ["O", 0.4683, 0.1685, 0.7733], ["Sr", 0.7664, 0.8694, 0.5523], ["Sr", 0.9219, 0.0513, 0.8282], ["Sr", 0.877, 0.094, 0.4494], ["O", 0.8299, 0.4441, 0.2302], ["Sr", 0.9472, 0.3548, 0.8912], ["O", 0.0353, 0.6152, 0.8768], ["Sr", 0.2487, 0.7225, 0.5178], ["Sr", 0.1248, 0.8425, 0.3072], ["Sr", 0.3982, 0.9026, 0.7907], ["Sr", 0.1059, 0.8819, 0.8582], ["O", 0.9889, 0.6521, 0.4988], ["Sr", 0.5576, 0.4273, 0.7605], ["Sr", 0.0262, 0.6149, 0.414], ["Sr", 0.6137, 0.6896, 0.8458], ["O", 0.87, 0.768, 0.2968], ["O", 0.9536, 0.3553, 0.4319], ["O", 0.6539, 0.3163, 0.4991], ["O", 0.8668, 0.8208, 0.8387], ["Sr", 0.211, 0.0913, 0.7556], ["O", 0.345, 0.6273, 0.2607], ["Sr", 0.5812, 0.0553, 0.5176], ["Sr", 0.732, 0.2449, 0.7885], ["Sr", 0.6916, 0.2791, 0.4139], ["Sr", 0.4723, 0.8314, 0.6218], ["Sr", 0.171, 0.1295, 0.3814], ["Sr", 0.3557, 0.9445, 0.4144], ["O", 0.5548, 0.4102, 0.2982], ["O", 0.3576, 0.2795, 0.5677], ["O", 0.0602, 0.243, 0.6357], ["O", 0.47, 0.5021, 0.465], ["Sr", 0.4441, 0.8944, 0.241], ["O", 0.0606, 0.5749, 0.3261], ["Sr", 0.026, 0.2768, 0.7239], ["Sr", 0.2686, 0.3372, 0.2772], ["Sr", 0.0924, 0.5292, 0.2436], ["O", 0.6912, 0.6126, 0.5678], ["Sr", 0.3256, 0.3165, 0.6558], ["O", 0.3952, 0.907, 0.3275], ["Sr", 0.4595, 0.1587, 0.3135], ["Sr", 0.6543, 0.9839, 0.3466], ["O", 0.9142, 0.0559, 0.3625], ["O", 0.2839, 0.6869, 0.4308], ["O", 0.8511, 0.1147, 0.9035], ["O", 0.1349, 0.8342, 0.7732], ["O", 0.4652, 0.4984, 0.2198], ["O", 0.0963, 0.5386, 0.7029], ["O", 0.2969, 0.6427, 0.8062], ["O", 0.1786, 0.1235, 0.8388], ["Sr", 0.509, 0.1283, 0.6892], ["Sr", 0.3968, 0.2418, 0.4832], ["Sr", 0.6949, 0.9376, 0.7278], ["O", 0.4305, 0.2005, 0.3988], ["O", 0.7279, 0.9072, 0.6368], ["Sr", 0.8763, 0.7466, 0.7602], ["O", 0.1752, 0.4657, 0.5333], ["Sr", 0.7701, 0.1919, 0.2444], ["O", 0.8066, 0.4975, 0.7671], ["Sr", 0.505, 0.4639, 0.3786], ["O", 0.2758, 0.3513, 0.7379], ["O", 0.8761, 0.4285, 0.6], ["Sr", 0.2859, 0.0181, 0.5864], ["Sr", 0.7287, 0.5737, 0.4831], ["Sr", 0.9866, 0.3169, 0.347], ["O", 0.6584, 0.0056, 0.8057], ["O", 0.7419, 0.2418, 0.3299], ["O", 0.8004, 0.8355, 0.4656], ["O", 0.2474, 0.0556, 0.6697], ["O", 0.1874, 0.4403, 0.9025], ["O", 0.1889, 0.7786, 0.2311], ["Sr", 0.9526, 0.6855, 0.5859], ["O", 0.1994, 0.0987, 0.2969], ["O", 0.6861, 0.2705, 0.8762], ["Sr", 0.544, 0.7594, 0.4488], ["O", 0.3537, 0.9472, 0.8711], ["Sr", 0.4209, 0.1978, 0.8584], ["Sr", 0.8394, 0.7995, 0.381], ["O", 0.6939, 0.945, 0.2636], ["O", 0.7693, 0.5404, 0.3978], ["Sr", 0.6185, 0.351, 0.586], ["O", 0.6165, 0.0185, 0.4316], ["Sr", 0.3658, 0.6088, 0.7278], ["O", 0.4826, 0.4363, 0.8394], ["O", 0.9809, 0.3205, 0.8088], ["Sr", 0.0578, 0.5706, 0.7886], ["O", 0.0293, 0.2852, 0.2634], ["Sr", 0.1749, 0.7942, 0.6891], ["O", 0.506, 0.7967, 0.5334], ["O", 0.2533, 0.3936, 0.3609], ["O", 0.5774, 0.7195, 0.3601], ["Sr", 0.3211, 0.6561, 0.3464], ["Sr", 0.0629, 0.9076, 0.4835], ["O", 0.1343, 0.1694, 0.4656], ["O", 0.6206, 0.6825, 0.7412], ["O", 0.3191, 0.9816, 0.4993], ["Sr", 0.1406, 0.4997, 0.6211], ["O", 0.0988, 0.8714, 0.3962], ["O", 0.5244, 0.7794, 0.8993], ["Sr", 0.8042, 0.5093, 0.3134], ["Sr", 0.8421, 0.4614, 0.6864], ["Sr", 0.2951, 0.6949, 0.8911], ["O", 0.5393, 0.1361, 0.2366], ["Sr", 0.9156, 0.3894, 0.5174], ["Sr", 0.4344, 0.5372, 0.5522], ["Sr", 0.804, 0.1634, 0.6211], ["O", 0.0241, 0.9463, 0.5674], ["Sr", 0.9871, 0.9785, 0.6557], ["O", 0.2101, 0.7608, 0.6017], ["O", 0.5775, 0.3885, 0.6694], ["O", 0.9151, 0.7266, 0.6692], ["Sr", 0.5723, 0.3527, 0.2172], ["Sr", 0.1009, 0.2038, 0.5524], ["Sr", 0.9484, 0.0222, 0.2775], ["Sr", 0.633, 0.7022, 0.2751], ["Sr", 0.6015, 0.0076, 0.8899], ["H", 0.3822, 0.587, 0.2393], ["H", 0.1627, 0.807, 0.2029], ["H", 0.4478, 0.5157, 0.188], ["H", 0.8531, 0.4934, 0.2007], ["H", 0.9521, 0.6118, 0.8851], ["H", 0.8691, 0.0784, 0.9314], ["H", 0.6907, 0.3547, 0.8839], ["H", 0.2221, 0.4134, 0.9287]]}, "structure_after_r2scan": {"lattice_angstrom": [[11.46, 0.0, 0.0], [-5.73, 9.924, 0.0], [0.0, 0.0, 28.211]], "sites_fractional": [["Mo", 0.1635, 0.7044, 0.0594], ["Se", 0.8311, 0.3701, 0.9994], ["Se", 0.829, 0.3684, 0.1167], ["Mo", 0.3305, 0.0365, 0.0576], ["Se", 0.9987, 0.7046, 0.9993], ["Se", 0.9962, 0.7036, 0.1177], ["Mo", 0.1634, 0.202, 0.0582], ["Se", 0.8308, 0.8704, 0.9989], ["Se", 0.8295, 0.8694, 0.1168], ["Mo", 0.3343, 0.5401, 0.0586], ["Se", 0.9994, 0.205, 0.9998], ["Se", 0.9978, 0.2026, 0.1178], ["Mo", 0.4971, 0.8655, 0.0578], ["Se", 0.1643, 0.5392, 0.0009], ["Se", 0.1651, 0.5371, 0.1178], ["Mo", 0.4979, 0.3693, 0.0571], ["Se", 0.1635, 0.0361, 0.9985], ["Se", 0.1644, 0.036, 0.1173], ["Mo", 0.6607, 0.7039, 0.0575], ["Se", 0.3312, 0.3707, 0.9992], ["Se", 0.3306, 0.3687, 0.116], ["Mo", 0.8324, 0.0376, 0.0583], ["Se", 0.4984, 0.7053, 0.9951], ["Se", 0.4982, 0.704, 0.118], ["Mo", 0.6627, 0.2027, 0.0578], ["Se", 0.3299, 0.868, 0.9991], ["Se", 0.333, 0.8712, 0.117], ["Mo", 0.8322, 0.5377, 0.0578], ["Se", 0.4967, 0.202, 0.9981], ["Se", 0.4961, 0.2022, 0.116], ["Mo", 0.9977, 0.8701, 0.0583], ["Se", 0.6647, 0.5376, 0.9984], ["Se", 0.6645, 0.5376, 0.1159], ["Mo", 0.9973, 0.3692, 0.0589], ["Se", 0.6641, 0.0351, 0.0002], ["Se", 0.6637, 0.0357, 0.1169], ["Sr", 0.6561, 0.6374, 0.6575], ["O", 0.3976, 0.5664, 0.6391], ["Sr", 0.214, 0.4192, 0.4508], ["O", 0.951, 0.0167, 0.7401], ["O", 0.4313, 0.8599, 0.7062], ["O", 0.8392, 0.1216, 0.5352], ["Sr", 0.2492, 0.3714, 0.8269], ["O", 0.5429, 0.0846, 0.6036], ["O", 0.7636, 0.1959, 0.7053], ["O", 0.4674, 0.1582, 0.7759], ["Sr", 0.7669, 0.8606, 0.554], ["Sr", 0.9194, 0.0422, 0.8272], ["Sr", 0.8792, 0.0855, 0.4514], ["O", 0.839, 0.4423, 0.2306], ["Sr", 0.9455, 0.3388, 0.8917], ["O", 0.0345, 0.601, 0.8797], ["Sr", 0.2499, 0.7141, 0.5194], ["Sr", 0.1297, 0.8353, 0.3091], ["Sr", 0.3927, 0.8953, 0.7904], ["Sr", 0.1008, 0.8727, 0.859], ["O", 0.99, 0.644, 0.5003], ["Sr", 0.5562, 0.4183, 0.7614], ["Sr", 0.0294, 0.607, 0.4161], ["Sr", 0.6086, 0.6822, 0.8451], ["O", 0.8735, 0.7614, 0.2986], ["O", 0.9551, 0.3479, 0.4332], ["O", 0.6551, 0.3083, 0.5006], ["O", 0.8602, 0.8105, 0.8408], ["Sr", 0.2086, 0.0831, 0.7561], ["O", 0.3519, 0.6198, 0.2623], ["Sr", 0.5822, 0.0468, 0.5193], ["Sr", 0.7294, 0.2342, 0.7891], ["Sr", 0.694, 0.2708, 0.416], ["Sr", 0.4715, 0.8225, 0.6229], ["Sr", 0.1748, 0.122, 0.3834], ["Sr", 0.3586, 0.9373, 0.4161], ["O", 0.5579, 0.4057, 0.2981], ["O", 0.3587, 0.271, 0.5694], ["O", 0.0606, 0.2335, 0.6378], ["O", 0.4715, 0.4943, 0.4663], ["Sr", 0.4485, 0.8892, 0.2432], ["O", 0.0648, 0.5686, 0.3276], ["Sr", 0.0247, 0.2672, 0.7242], ["Sr", 0.2746, 0.3317, 0.2791], ["Sr", 0.0987, 0.522, 0.2468], ["O", 0.6919, 0.6035, 0.5699], ["Sr", 0.3251, 0.3079, 0.6568], ["O", 0.3988, 0.9023, 0.3276], ["Sr", 0.4642, 0.1537, 0.3144], ["Sr", 0.6576, 0.9762, 0.3489], ["O", 0.9165, 0.0495, 0.3637], ["O", 0.2862, 0.68, 0.432], ["O", 0.8465, 0.0985, 0.9048], ["O", 0.1325, 0.8229, 0.776], ["O", 0.4729, 0.4976, 0.2176], ["O", 0.0974, 0.5291, 0.7056], ["O", 0.3023, 0.6366, 0.8096], ["O", 0.1765, 0.1136, 0.8398], ["Sr", 0.5075, 0.1197, 0.6898], ["Sr", 0.3985, 0.2335, 0.485], ["Sr", 0.6916, 0.9269, 0.7283], ["O", 0.4337, 0.1951, 0.3993], ["O", 0.7274, 0.8967, 0.6391], ["Sr", 0.8736, 0.7359, 0.7614], ["O", 0.1764, 0.4575, 0.535], ["Sr", 0.7748, 0.1868, 0.2478], ["O", 0.8063, 0.4855, 0.7695], ["Sr", 0.5085, 0.4561, 0.3808], ["O", 0.2752, 0.341, 0.7401], ["O", 0.8772, 0.4189, 0.6021], ["Sr", 0.2857, 0.0094, 0.5877], ["Sr", 0.7305, 0.5653, 0.485], ["Sr", 0.9909, 0.3086, 0.3494], ["O", 0.6518, 0.9873, 0.8084], ["O", 0.7433, 0.2355, 0.3305], ["O", 0.8022, 0.828, 0.4672], ["O", 0.2477, 0.0453, 0.6716], ["O", 0.1855, 0.4323, 0.9048], ["O", 0.1925, 0.7685, 0.231], ["Sr", 0.9525, 0.6763, 0.5873], ["O", 0.2033, 0.0925, 0.2987], ["O", 0.6835, 0.2537, 0.879], ["Sr", 0.5461, 0.7513, 0.4509], ["O", 0.3515, 0.9346, 0.8733], ["Sr", 0.4179, 0.1898, 0.8589], ["Sr", 0.8429, 0.7917, 0.3832], ["O", 0.6955, 0.9401, 0.2648], ["O", 0.7704, 0.533, 0.3989], ["Sr", 0.6188, 0.3424, 0.5874], ["O", 0.6179, 0.0116, 0.4328], ["Sr", 0.3648, 0.6003, 0.7285], ["O", 0.4808, 0.4305, 0.8408], ["O", 0.9799, 0.3084, 0.8105], ["Sr", 0.0556, 0.5603, 0.7895], ["O", 0.0338, 0.279, 0.2649], ["Sr", 0.1725, 0.7848, 0.6898], ["O", 0.5069, 0.7883, 0.5351], ["O", 0.2555, 0.3866, 0.3619], ["O", 0.5808, 0.7138, 0.3616], ["Sr", 0.3249, 0.6483, 0.3484], ["Sr", 0.0644, 0.8993, 0.4853], ["O", 0.136, 0.1618, 0.4671], ["O", 0.6198, 0.6718, 0.7449], ["O", 0.3206, 0.9741, 0.5005], ["Sr", 0.14, 0.4911, 0.6224], ["O", 0.1014, 0.8641, 0.3971], ["O", 0.5212, 0.768, 0.9132], ["Sr", 0.8088, 0.5023, 0.3159], ["Sr", 0.8407, 0.4522, 0.6876], ["Sr", 0.2862, 0.6855, 0.891], ["O", 0.5451, 0.135, 0.2354], ["Sr", 0.9167, 0.3806, 0.5192], ["Sr", 0.4351, 0.5286, 0.5539], ["Sr", 0.8033, 0.1544, 0.6223], ["O", 0.0248, 0.9371, 0.5693], ["Sr", 0.9859, 0.9688, 0.6567], ["O", 0.2101, 0.7514, 0.6036], ["O", 0.5782, 0.379, 0.6718], ["O", 0.9145, 0.7156, 0.6717], ["Sr", 0.5846, 0.3555, 0.218], ["Sr", 0.1015, 0.1951, 0.554], ["Sr", 0.9527, 0.0151, 0.2805], ["Sr", 0.6349, 0.6953, 0.2778], ["Sr", 0.5971, 1.0, 0.8893], ["H", 0.3888, 0.5823, 0.2395], ["H", 0.1632, 0.8014, 0.2048], ["H", 0.4542, 0.5182, 0.1864], ["H", 0.8691, 0.5079, 0.2054], ["H", 0.9492, 0.5968, 0.8847], ["H", 0.857, 0.0367, 0.925], ["H", 0.6907, 0.3405, 0.8838], ["H", 0.236, 0.4066, 0.9253]]}, "definitions": "The barrier for holes is the channel's valence edge less the insulator's, and that for electrons is the insulator's conduction edge less the channel's. By our own rule, the glass's valence edge passes over one filled level for every 20 anions, which in oxides usually puts it 0.2 to 0.7 eV under the highest, and with nitrogen can put it further. Its conduction edge passes over up to as many empty levels that are spread over fewer than ten atoms.", "notes_on_the_results": {"caveats": ["Half or more of this design's stacks partly crystallised, so its mean barriers aren't those of a wholly amorphous insulator."]}, "run_times": ["r²SCAN and HSE06 on the channel in our DFT code, 2 runs (3 to 12 atoms): 10 to 58 s each on 16 vCPUs (AMD EPYC).", "melt, quench and vibrations of the glass with PET-MAD, 6 runs (100 atoms): 852 to 1,405 s each on 4 vCPUs (AMD EPYC, Intel Xeon).", "r²SCAN relaxation of the glass in our DFT code, 6 runs (100 atoms): 129 to 1,080 s each on 16 vCPUs (AMD EPYC, Intel Xeon).", "levels of the glass in our DFT code, once with HSE06 and twice with dielectric-dependent PBE0, 6 runs (100 atoms): 289 to 394 s each on 16 vCPUs (AMD EPYC, Intel Xeon).", "melt and quench of the film with PET-MAD, 16 runs (132 atoms): 1,066 to 2,037 s each on 4 vCPUs (AMD EPYC, Intel Xeon).", "relaxation of the sheet on the film with PET-MAD and D3, 16 runs (168 atoms): 141 to 569 s each on 4 vCPUs (AMD EPYC, Intel Xeon).", "r²SCAN+rVV10 relaxation of the stack in our DFT code, 15 runs (168 atoms): 93 to 195 s each on 16 vCPUs (AMD EPYC, Intel Xeon).", "r²SCAN+rVV10 relaxation of the stack in our DFT code, with no result as it stopped with an error, 2 runs: 279 to 289 s each on 16 vCPUs (AMD EPYC, Intel Xeon)."]}